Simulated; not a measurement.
{"material": "amorphous Y₂Zr₂O₇ on GaN", "family": "amorphous insulators on GaN and silicon carbide", "design": {"channel": "GaN", "host": "Y", "guest": "Zr", "share": 0.5, "nitrogen": 0}, "what": "one periodic stack of amorphous Y₂Zr₂O₇ and GaN(0001), with two interfaces", "formula": "Ga120Y18Zr18H18N120O72", "method": "Quenched from the melt with the learned potential PET-MAD, and partly relaxed in r²SCAN with the channel's inner planes held. The barriers use this stack's line-up, HSE06 edges for the channel, and dielectric-dependent PBE0 edges for the vibrating glass. The channel is two mirrored halves, whose backs are capped with hydrogen and face each other across a gap.", "check_against_measurements": {"summary": "Barriers for holes were compared with 18 photoemission values from three groups, mostly of simple oxides on GaN. A change of insulator within one group's values was 0.63 eV off, against 1.03 eV for predicting no change, but among the metal oxides alone it was hardly better than predicting no change. Barriers for electrons failed the same check (1.6 eV off, no better than no change), and oxynitrides, the interface's own dipole and the other properties are unchecked.", "properties": {"barrier for holes": {"bar": "missed, with an error in a change of 0.63 eV, where 0.5 was allowed and predicting no change gives 1.03", "least_change_taken_as_resolved": "0.65 eV"}}, "failed": {"barrier for electrons": "an error in a change of 1.63 eV, against a bar of 0.50 and 1.60 for predicting no change"}}, "known_limit": "Against 12 measured cases on GaN and SiC, ten of this method's conduction edges were within about 0.8 eV, as often high as low. MgO's was about 3 eV too low, and that of an oxide of Al and Ti 1.5 eV too high. So a change in the barrier for electrons between insulators was no better than predicting none.", "caveats": ["By our own rule, a cell is partly crystallised if its cations' strongest Bragg peak is over half a perfect crystal's. Glassy ones have 0.15 to 0.4 of it, and some lie between.", "The hybrid's gaps of these glasses can miss those of real films by about 2 eV either way. Silica's is 9.9 eV against a measured 8.9 (Afanas'ev and Stesmans, 2000), and MgO's barriers on GaN are 2.3 eV for holes and 0.1 for electrons, against a measured 1.2 and 2.8 (Supardan and colleagues, 2019)."], "against_photoemission": "This very pair wasn't compared. In the check's ZrO₂ on GaN, the insulator's conduction edge over the channel's valence edge is 0.32 eV below one group's measured value, and the barrier for holes is 0.75 eV above one group's measured value. This design may miss by another amount.", "quench_ps": 13.8, "partly_crystallised": false, "strongest_bragg_peak_of_the_cations": 0.47, "barriers_ev": {"electrons": 1.177, "holes": 1.394}, "r2scan_gap_at_one_k_point_ev": 2.325, "largest_force_left_ev_angstrom": 0.127, "structure_from_learned_potential": {"lattice_angstrom": [[9.567, 5.524, 0.0], [-9.567, 5.524, 0.0], [0.0, 0.0, 44.98]], "sites_fractional": [["Ga", 0.997, 0.4951, 0.6217], ["Ga", 0.1655, 0.8274, 0.6244], ["Ga", 0.9995, 0.0003, 0.6203], ["Ga", 0.1683, 0.3343, 0.6218], ["Ga", 0.3324, 0.6616, 0.6225], ["Ga", 0.3325, 0.158, 0.6257], ["Ga", 0.5004, 0.4964, 0.625], ["Ga", 0.6686, 0.8308, 0.6214], ["Ga", 0.5008, 0.9984, 0.6252], ["Ga", 0.6692, 0.3294, 0.6261], ["Ga", 0.8308, 0.6615, 0.6235], ["Ga", 0.8351, 0.1634, 0.6244], ["N", 0.1661, 0.6626, 0.6091], ["N", 0.3327, 0.9945, 0.6105], ["N", 0.1717, 0.1658, 0.6092], ["N", 0.3372, 0.4995, 0.609], ["N", 0.4991, 0.8311, 0.6098], ["N", 0.4991, 0.3256, 0.6115], ["N", 0.6651, 0.6624, 0.6088], ["N", 0.8321, 0.9988, 0.6079], ["N", 0.6665, 0.1635, 0.6105], ["N", 0.8304, 0.4956, 0.6092], ["N", 0.0003, 0.8302, 0.6099], ["N", 0.9998, 0.3301, 0.6086], ["Ga", 0.1668, 0.6664, 0.5658], ["Ga", 0.3335, 0.9996, 0.5667], ["Ga", 0.1685, 0.167, 0.5658], ["Ga", 0.3347, 0.5003, 0.5658], ["Ga", 0.4998, 0.8336, 0.5662], ["Ga", 0.5, 0.3319, 0.5673], ["Ga", 0.6662, 0.6656, 0.5659], ["Ga", 0.8328, 0.0005, 0.5652], ["Ga", 0.6666, 0.1665, 0.5669], ["Ga", 0.8322, 0.499, 0.566], ["Ga", 0.0, 0.8322, 0.5662], ["Ga", 0.9996, 0.3325, 0.5657], ["N", 0.0, 0.5, 0.5518], ["N", 0.1667, 0.8333, 0.5518], ["N", 0.0, 0.0, 0.5518], ["N", 0.1667, 0.3333, 0.5518], ["N", 0.3333, 0.6667, 0.5518], ["N", 0.3333, 0.1667, 0.5518], ["N", 0.5, 0.5, 0.5518], ["N", 0.6667, 0.8333, 0.5518], ["N", 0.5, 0.0, 0.5518], ["N", 0.6667, 0.3333, 0.5518], ["N", 0.8333, 0.6667, 0.5518], ["N", 0.8333, 0.1667, 0.5518], ["Ga", 0.0, 0.5, 0.5083], ["Ga", 0.1667, 0.8333, 0.5083], ["Ga", 0.0, 0.0, 0.5083], ["Ga", 0.1667, 0.3333, 0.5083], ["Ga", 0.3333, 0.6667, 0.5083], ["Ga", 0.3333, 0.1667, 0.5083], ["Ga", 0.5, 0.5, 0.5083], ["Ga", 0.6667, 0.8333, 0.5083], ["Ga", 0.5, 0.0, 0.5083], ["Ga", 0.6667, 0.3333, 0.5083], ["Ga", 0.8333, 0.6667, 0.5083], ["Ga", 0.8333, 0.1667, 0.5083], ["N", 0.1667, 0.6667, 0.4941], ["N", 0.3333, 1.0, 0.4941], ["N", 0.1667, 0.1667, 0.4941], ["N", 0.3333, 0.5, 0.4941], ["N", 0.5, 0.8333, 0.4941], ["N", 0.5, 0.3333, 0.4941], ["N", 0.6667, 0.6667, 0.4941], ["N", 0.8333, 1.0, 0.4941], ["N", 0.6667, 0.1667, 0.4941], ["N", 0.8333, 0.5, 0.4941], ["N", 0.0, 0.8333, 0.4941], ["N", 1.0, 0.3333, 0.4941], ["Ga", 0.1667, 0.6667, 0.4506], ["Ga", 0.3333, 1.0, 0.4506], ["Ga", 0.1667, 0.1667, 0.4506], ["Ga", 0.3333, 0.5, 0.4506], ["Ga", 0.5, 0.8333, 0.4506], ["Ga", 0.5, 0.3333, 0.4506], ["Ga", 0.6667, 0.6667, 0.4506], ["Ga", 0.8333, 1.0, 0.4506], ["Ga", 0.6667, 0.1667, 0.4506], ["Ga", 0.8333, 0.5, 0.4506], ["Ga", 0.0, 0.8333, 0.4506], ["Ga", 1.0, 0.3333, 0.4506], ["N", 0.0, 0.5, 0.4363], ["N", 0.1667, 0.8333, 0.4363], ["N", 0.0, 0.0, 0.4363], ["N", 0.1667, 0.3333, 0.4363], ["N", 0.3333, 0.6667, 0.4363], ["N", 0.3333, 0.1667, 0.4363], ["N", 0.5, 0.5, 0.4363], ["N", 0.6667, 0.8333, 0.4363], ["N", 0.5, 0.0, 0.4363], ["N", 0.6667, 0.3333, 0.4363], ["N", 0.8333, 0.6667, 0.4363], ["N", 0.8333, 0.1667, 0.4363], ["Ga", 0.0, 0.5, 0.3928], ["Ga", 0.1667, 0.8333, 0.3928], ["Ga", 0.0, 0.0, 0.3928], ["Ga", 0.1667, 0.3333, 0.3928], ["Ga", 0.3333, 0.6667, 0.3928], ["Ga", 0.3333, 0.1667, 0.3928], ["Ga", 0.5, 0.5, 0.3928], ["Ga", 0.6667, 0.8333, 0.3928], ["Ga", 0.5, 0.0, 0.3928], ["Ga", 0.6667, 0.3333, 0.3928], ["Ga", 0.8333, 0.6667, 0.3928], ["Ga", 0.8333, 0.1667, 0.3928], ["N", 0.1667, 0.6667, 0.3786], ["N", 0.3333, 1.0, 0.3786], ["N", 0.1667, 0.1667, 0.3786], ["N", 0.3333, 0.5, 0.3786], ["N", 0.5, 0.8333, 0.3786], ["N", 0.5, 0.3333, 0.3786], ["N", 0.6667, 0.6667, 0.3786], ["N", 0.8333, 1.0, 0.3786], ["N", 0.6667, 0.1667, 0.3786], ["N", 0.8333, 0.5, 0.3786], ["N", 0.0, 0.8333, 0.3786], ["N", 1.0, 0.3333, 0.3786], ["H", 0.3333, 1.0, 0.3559], ["H", 0.1667, 0.1667, 0.3559], ["H", 0.3333, 0.5, 0.3559], ["H", 0.5, 0.8333, 0.3559], ["H", 0.6667, 0.6667, 0.3559], ["H", 0.6667, 0.1667, 0.3559], ["H", 0.8333, 0.5, 0.3559], ["H", 0.0, 0.8333, 0.3559], ["H", 1.0, 0.3333, 0.3559], ["Ga", 0.0028, 0.5065, 0.9988], ["Ga", 0.1731, 0.8447, 0.9998], ["Ga", 0.9991, 0.9957, 0.0011], ["Ga", 0.1672, 0.3369, 0.0085], ["Ga", 0.3348, 0.6726, 0.9989], ["Ga", 0.3341, 0.1741, 0.0013], ["Ga", 0.5021, 0.5024, 0.9977], ["Ga", 0.6675, 0.8324, 0.9969], ["Ga", 0.505, 0.006, 0.9991], ["Ga", 0.6746, 0.3309, 0.9999], ["Ga", 0.8329, 0.6623, 0.9998], ["Ga", 0.8445, 0.1669, 0.9989], ["N", 0.1696, 0.6733, 0.0135], ["N", 0.3386, 0.0084, 0.0149], ["N", 0.164, 0.1675, 0.0156], ["N", 0.3367, 0.5043, 0.0137], ["N", 0.5033, 0.8368, 0.0128], ["N", 0.5063, 0.3379, 0.0133], ["N", 0.6663, 0.6671, 0.0136], ["N", 0.8323, 0.9966, 0.0139], ["N", 0.676, 0.1659, 0.014], ["N", 0.8365, 0.4997, 0.0149], ["N", 0.001, 0.8305, 0.0145], ["N", 0.0022, 0.3401, 0.0152], ["Ga", 0.1668, 0.6675, 0.057], ["Ga", 0.3342, 0.0006, 0.0578], ["Ga", 0.1662, 0.1648, 0.0591], ["Ga", 0.3364, 0.503, 0.0582], ["Ga", 0.5015, 0.8345, 0.0567], ["Ga", 0.5018, 0.3347, 0.0571], ["Ga", 0.667, 0.6674, 0.0569], ["Ga", 0.8321, 0.999, 0.0572], ["Ga", 0.6678, 0.1664, 0.0572], ["Ga", 0.8338, 0.5002, 0.0576], ["Ga", 0.0, 0.832, 0.0576], ["Ga", 0.9977, 0.3341, 0.0586], ["N", 0.0, 0.5, 0.072], ["N", 0.1667, 0.8333, 0.072], ["N", 0.0, 0.0, 0.072], ["N", 0.1667, 0.3333, 0.072], ["N", 0.3333, 0.6667, 0.072], ["N", 0.3333, 0.1667, 0.072], ["N", 0.5, 0.5, 0.072], ["N", 0.6667, 0.8333, 0.072], ["N", 0.5, 0.0, 0.072], ["N", 0.6667, 0.3333, 0.072], ["N", 0.8333, 0.6667, 0.072], ["N", 0.8333, 0.1667, 0.072], ["Ga", 0.0, 0.5, 0.1155], ["Ga", 0.1667, 0.8333, 0.1155], ["Ga", 0.0, 0.0, 0.1155], ["Ga", 0.1667, 0.3333, 0.1155], ["Ga", 0.3333, 0.6667, 0.1155], ["Ga", 0.3333, 0.1667, 0.1155], ["Ga", 0.5, 0.5, 0.1155], ["Ga", 0.6667, 0.8333, 0.1155], ["Ga", 0.5, 0.0, 0.1155], ["Ga", 0.6667, 0.3333, 0.1155], ["Ga", 0.8333, 0.6667, 0.1155], ["Ga", 0.8333, 0.1667, 0.1155], ["N", 0.1667, 0.6667, 0.1297], ["N", 0.3333, 1.0, 0.1297], ["N", 0.1667, 0.1667, 0.1297], ["N", 0.3333, 0.5, 0.1297], ["N", 0.5, 0.8333, 0.1297], ["N", 0.5, 0.3333, 0.1297], ["N", 0.6667, 0.6667, 0.1297], ["N", 0.8333, 1.0, 0.1297], ["N", 0.6667, 0.1667, 0.1297], ["N", 0.8333, 0.5, 0.1297], ["N", 0.0, 0.8333, 0.1297], ["N", 1.0, 0.3333, 0.1297], ["Ga", 0.1667, 0.6667, 0.1732], ["Ga", 0.3333, 1.0, 0.1732], ["Ga", 0.1667, 0.1667, 0.1732], ["Ga", 0.3333, 0.5, 0.1732], ["Ga", 0.5, 0.8333, 0.1732], ["Ga", 0.5, 0.3333, 0.1732], ["Ga", 0.6667, 0.6667, 0.1732], ["Ga", 0.8333, 1.0, 0.1732], ["Ga", 0.6667, 0.1667, 0.1732], ["Ga", 0.8333, 0.5, 0.1732], ["Ga", 0.0, 0.8333, 0.1732], ["Ga", 1.0, 0.3333, 0.1732], ["N", 0.0, 0.5, 0.1875], ["N", 0.1667, 0.8333, 0.1875], ["N", 0.0, 0.0, 0.1875], ["N", 0.1667, 0.3333, 0.1875], ["N", 0.3333, 0.6667, 0.1875], ["N", 0.3333, 0.1667, 0.1875], ["N", 0.5, 0.5, 0.1875], ["N", 0.6667, 0.8333, 0.1875], ["N", 0.5, 0.0, 0.1875], ["N", 0.6667, 0.3333, 0.1875], ["N", 0.8333, 0.6667, 0.1875], ["N", 0.8333, 0.1667, 0.1875], ["Ga", 0.0, 0.5, 0.231], ["Ga", 0.1667, 0.8333, 0.231], ["Ga", 0.0, 0.0, 0.231], ["Ga", 0.1667, 0.3333, 0.231], ["Ga", 0.3333, 0.6667, 0.231], ["Ga", 0.3333, 0.1667, 0.231], ["Ga", 0.5, 0.5, 0.231], ["Ga", 0.6667, 0.8333, 0.231], ["Ga", 0.5, 0.0, 0.231], ["Ga", 0.6667, 0.3333, 0.231], ["Ga", 0.8333, 0.6667, 0.231], ["Ga", 0.8333, 0.1667, 0.231], ["N", 0.1667, 0.6667, 0.2452], ["N", 0.3333, 1.0, 0.2452], ["N", 0.1667, 0.1667, 0.2452], ["N", 0.3333, 0.5, 0.2452], ["N", 0.5, 0.8333, 0.2452], ["N", 0.5, 0.3333, 0.2452], ["N", 0.6667, 0.6667, 0.2452], ["N", 0.8333, 1.0, 0.2452], ["N", 0.6667, 0.1667, 0.2452], ["N", 0.8333, 0.5, 0.2452], ["N", 0.0, 0.8333, 0.2452], ["N", 1.0, 0.3333, 0.2452], ["H", 0.3333, 1.0, 0.2679], ["H", 0.1667, 0.1667, 0.2679], ["H", 0.3333, 0.5, 0.2679], ["H", 0.5, 0.8333, 0.2679], ["H", 0.6667, 0.6667, 0.2679], ["H", 0.6667, 0.1667, 0.2679], ["H", 0.8333, 0.5, 0.2679], ["H", 0.0, 0.8333, 0.2679], ["H", 1.0, 0.3333, 0.2679], ["O", 0.3098, 0.5332, 0.7567], ["O", 0.7322, 0.6617, 0.8319], ["Y", 0.6247, 0.2584, 0.7501], ["Y", 0.4167, 0.7633, 0.758], ["O", 0.9832, 0.6719, 0.8272], ["Y", 0.5282, 0.6218, 0.8522], ["O", 0.0009, 0.9845, 0.9608], ["Zr", 0.9058, 0.4173, 0.81], ["O", 0.0709, 0.4859, 0.8408], ["O", 0.5724, 0.0669, 0.7767], ["O", 0.1699, 0.2307, 0.7794], ["Zr", 0.5059, 0.8271, 0.6846], ["O", 0.3457, 0.816, 0.7141], ["O", 0.3328, 0.6652, 0.6651], ["O", 0.5158, 0.4876, 0.6651], ["O", 0.3308, 0.677, 0.9581], ["O", 0.6949, 0.3427, 0.6678], ["O", 0.2979, 0.1153, 0.6688], ["O", 0.348, 0.68, 0.8408], ["Zr", 0.6099, 0.4437, 0.8119], ["O", 0.7891, 0.2015, 0.7318], ["O", 0.3852, 0.4889, 0.8885], ["O", 0.5807, 0.8236, 0.8791], ["O", 0.6724, 0.8392, 0.6627], ["O", 0.7875, 0.4328, 0.9009], ["Y", 0.1153, 0.1425, 0.8239], ["O", 0.9189, 0.0074, 0.9037], ["Y", 0.3931, 0.3861, 0.7619], ["Y", 0.6353, 0.241, 0.874], ["Zr", 0.1618, 0.9362, 0.8783], ["O", 0.8701, 0.9982, 0.8197], ["O", 0.4855, 0.2625, 0.7889], ["O", 0.771, 0.1713, 0.89], ["Y", 0.8456, 0.819, 0.9329], ["O", 0.1679, 0.8057, 0.6657], ["O", 0.886, 0.7336, 0.7722], ["O", 0.0514, 0.5565, 0.7789], ["Zr", 0.3638, 0.0691, 0.9382], ["Zr", 0.7059, 0.7423, 0.7549], ["O", 0.2159, 0.1085, 0.9037], ["O", 0.0158, 0.9272, 0.8514], ["O", 0.7499, 0.3863, 0.837], ["Zr", 0.2517, 0.9453, 0.7019], ["O", 0.5293, 0.034, 0.8473], ["Y", 0.8497, 0.8418, 0.6879], ["Y", 0.7918, 0.0099, 0.8698], ["O", 0.6137, 0.8208, 0.7817], ["O", 0.8167, 0.6609, 0.664], ["Y", 0.6447, 0.4598, 0.9343], ["Zr", 0.4125, 0.8498, 0.8706], ["Y", 0.073, 0.1629, 0.9331], ["Zr", 0.361, 0.2869, 0.8768], ["Zr", 0.9208, 0.5998, 0.7478], ["O", 0.5569, 0.4064, 0.8592], ["Zr", 0.1043, 0.0479, 0.752], ["Zr", 0.8558, 0.3186, 0.6933], ["Y", 0.0916, 0.371, 0.7553], ["O", 0.7, 0.3298, 0.9596], ["Zr", 0.6516, 0.4811, 0.6918], ["O", 0.3058, 0.1339, 0.8456], ["Y", 0.3994, 0.0396, 0.8074], ["O", 0.0809, 0.7226, 0.7206], ["O", 0.9976, 0.4986, 0.6629], ["O", 0.6636, 0.8156, 0.9554], ["O", 0.3007, 0.8216, 0.7885], ["O", 0.0513, 0.4521, 0.7151], ["O", 0.4375, 0.462, 0.8166], ["O", 0.248, 0.8586, 0.8461], ["O", 0.8133, 0.6409, 0.9593], ["O", 0.8809, 0.9584, 0.7506], ["O", 0.7639, 0.6624, 0.7197], ["Y", 0.8659, 0.3211, 0.9317], ["O", 0.0113, 0.5147, 0.9578], ["O", 0.3318, 0.931, 0.9017], ["O", 0.0744, 0.3646, 0.91], ["O", 0.023, 0.7591, 0.8994], ["O", 0.8453, 0.1833, 0.6646], ["O", 0.9924, 0.0248, 0.6606], ["O", 0.2832, 0.6637, 0.8979], ["O", 0.6059, 0.5528, 0.7728], ["O", 0.2014, 0.879, 0.9587], ["O", 0.7728, 0.4348, 0.7797], ["O", 0.6969, 0.648, 0.9003], ["O", 0.4952, 0.9846, 0.6667], ["Y", 0.1628, 0.6966, 0.934], ["Zr", 0.1867, 0.4671, 0.8763], ["O", 0.4856, 0.2456, 0.9077], ["O", 0.1508, 0.23, 0.7253], ["O", 0.9237, 0.2648, 0.7925], ["O", 0.1104, 0.9723, 0.7939], ["Zr", 0.1515, 0.6296, 0.6896], ["Y", 0.4794, 0.6639, 0.9295], ["Y", 0.8347, 0.6023, 0.8718], ["O", 0.7963, 0.4446, 0.7199], ["O", 0.9158, 0.1928, 0.9605], ["O", 0.1781, 0.2877, 0.8607], ["O", 0.4891, 0.5044, 0.9564], ["Y", 0.7639, 0.051, 0.7767], ["O", 0.0741, 0.9619, 0.7085], ["O", 0.1829, 0.3373, 0.6621], ["O", 0.4979, 0.0388, 0.9593], ["Zr", 0.1581, 0.1756, 0.683], ["Zr", 0.9219, 0.8198, 0.8142], ["Zr", 0.1804, 0.6895, 0.8194], ["O", 0.3065, 0.1872, 0.9611], ["O", 0.2923, 0.053, 0.7405], ["O", 0.5881, 0.7886, 0.7226], ["O", 0.515, 0.3571, 0.7245]]}, "structure_after_r2scan": {"lattice_angstrom": [[9.567, 5.524, 0.0], [-9.567, 5.524, 0.0], [0.0, 0.0, 44.98]], "sites_fractional": [["Ga", 0.9961, 0.4981, 0.6221], ["Ga", 0.1628, 0.8289, 0.6241], ["Ga", 0.9962, 0.0028, 0.6205], ["Ga", 0.1658, 0.3385, 0.6222], ["Ga", 0.3314, 0.6648, 0.6238], ["Ga", 0.331, 0.1624, 0.6248], ["Ga", 0.497, 0.498, 0.624], ["Ga", 0.6666, 0.8333, 0.6221], ["Ga", 0.4961, 0.0036, 0.6246], ["Ga", 0.666, 0.3336, 0.6256], ["Ga", 0.8284, 0.6645, 0.6255], ["Ga", 0.8321, 0.1665, 0.6244], ["N", 0.1653, 0.6649, 0.6093], ["N", 0.3283, 0.9969, 0.6099], ["N", 0.1687, 0.1692, 0.6094], ["N", 0.3343, 0.5026, 0.609], ["N", 0.4973, 0.8354, 0.6105], ["N", 0.4974, 0.3286, 0.6106], ["N", 0.664, 0.6652, 0.6092], ["N", 0.8292, 0.0015, 0.608], ["N", 0.6637, 0.167, 0.6104], ["N", 0.8298, 0.5003, 0.6098], ["N", 0.9972, 0.8324, 0.6105], ["N", 0.9971, 0.3326, 0.6086], ["Ga", 0.1668, 0.6665, 0.566], ["Ga", 0.3328, 0.9998, 0.5664], ["Ga", 0.168, 0.1676, 0.566], ["Ga", 0.3341, 0.5008, 0.5659], ["Ga", 0.4994, 0.8339, 0.5665], ["Ga", 0.4999, 0.3324, 0.5668], ["Ga", 0.6666, 0.6662, 0.5662], ["Ga", 0.8323, 0.0007, 0.5653], ["Ga", 0.6663, 0.167, 0.5667], ["Ga", 0.8322, 0.5, 0.5664], ["Ga", 0.9993, 0.8322, 0.5665], ["Ga", 0.9993, 0.3329, 0.5657], ["N", 0.0, 0.5, 0.5518], ["N", 0.1667, 0.8333, 0.5518], ["N", 0.0, 0.0, 0.5518], ["N", 0.1667, 0.3333, 0.5518], ["N", 0.3333, 0.6667, 0.5518], ["N", 0.3333, 0.1667, 0.5518], ["N", 0.5, 0.5, 0.5518], ["N", 0.6667, 0.8333, 0.5518], ["N", 0.5, 0.0, 0.5518], ["N", 0.6667, 0.3333, 0.5518], ["N", 0.8333, 0.6667, 0.5518], ["N", 0.8333, 0.1667, 0.5518], ["Ga", 0.0, 0.5, 0.5083], ["Ga", 0.1667, 0.8333, 0.5083], ["Ga", 0.0, 0.0, 0.5083], ["Ga", 0.1667, 0.3333, 0.5083], ["Ga", 0.3333, 0.6667, 0.5083], ["Ga", 0.3333, 0.1667, 0.5083], ["Ga", 0.5, 0.5, 0.5083], ["Ga", 0.6667, 0.8333, 0.5083], ["Ga", 0.5, 0.0, 0.5083], ["Ga", 0.6667, 0.3333, 0.5083], ["Ga", 0.8333, 0.6667, 0.5083], ["Ga", 0.8333, 0.1667, 0.5083], ["N", 0.1667, 0.6667, 0.4941], ["N", 0.3333, 1.0, 0.4941], ["N", 0.1667, 0.1667, 0.4941], ["N", 0.3333, 0.5, 0.4941], ["N", 0.5, 0.8333, 0.4941], ["N", 0.5, 0.3333, 0.4941], ["N", 0.6667, 0.6667, 0.4941], ["N", 0.8333, 1.0, 0.4941], ["N", 0.6667, 0.1667, 0.4941], ["N", 0.8333, 0.5, 0.4941], ["N", 0.0, 0.8333, 0.4941], ["N", 1.0, 0.3333, 0.4941], ["Ga", 0.1667, 0.6667, 0.4506], ["Ga", 0.3333, 1.0, 0.4506], ["Ga", 0.1667, 0.1667, 0.4506], ["Ga", 0.3333, 0.5, 0.4506], ["Ga", 0.5, 0.8333, 0.4506], ["Ga", 0.5, 0.3333, 0.4506], ["Ga", 0.6667, 0.6667, 0.4506], ["Ga", 0.8333, 1.0, 0.4506], ["Ga", 0.6667, 0.1667, 0.4506], ["Ga", 0.8333, 0.5, 0.4506], ["Ga", 0.0, 0.8333, 0.4506], ["Ga", 1.0, 0.3333, 0.4506], ["N", 0.0, 0.5, 0.4363], ["N", 0.1667, 0.8333, 0.4363], ["N", 0.0, 0.0, 0.4363], ["N", 0.1667, 0.3333, 0.4363], ["N", 0.3333, 0.6667, 0.4363], ["N", 0.3333, 0.1667, 0.4363], ["N", 0.5, 0.5, 0.4363], ["N", 0.6667, 0.8333, 0.4363], ["N", 0.5, 0.0, 0.4363], ["N", 0.6667, 0.3333, 0.4363], ["N", 0.8333, 0.6667, 0.4363], ["N", 0.8333, 0.1667, 0.4363], ["Ga", 0.0, 0.5, 0.3928], ["Ga", 0.1667, 0.8333, 0.3928], ["Ga", 0.0, 0.0, 0.3928], ["Ga", 0.1667, 0.3333, 0.3928], ["Ga", 0.3333, 0.6667, 0.3928], ["Ga", 0.3333, 0.1667, 0.3928], ["Ga", 0.5, 0.5, 0.3928], ["Ga", 0.6667, 0.8333, 0.3928], ["Ga", 0.5, 0.0, 0.3928], ["Ga", 0.6667, 0.3333, 0.3928], ["Ga", 0.8333, 0.6667, 0.3928], ["Ga", 0.8333, 0.1667, 0.3928], ["N", 0.1667, 0.6667, 0.3786], ["N", 0.3333, 1.0, 0.3786], ["N", 0.1667, 0.1667, 0.3786], ["N", 0.3333, 0.5, 0.3786], ["N", 0.5, 0.8333, 0.3786], ["N", 0.5, 0.3333, 0.3786], ["N", 0.6667, 0.6667, 0.3786], ["N", 0.8333, 1.0, 0.3786], ["N", 0.6667, 0.1667, 0.3786], ["N", 0.8333, 0.5, 0.3786], ["N", 0.0, 0.8333, 0.3786], ["N", 1.0, 0.3333, 0.3786], ["H", 0.3333, 1.0, 0.3559], ["H", 0.1667, 0.1667, 0.3559], ["H", 0.3333, 0.5, 0.3559], ["H", 0.5, 0.8333, 0.3559], ["H", 0.6667, 0.6667, 0.3559], ["H", 0.6667, 0.1667, 0.3559], ["H", 0.8333, 0.5, 0.3559], ["H", 0.0, 0.8333, 0.3559], ["H", 1.0, 0.3333, 0.3559], ["Ga", 0.002, 0.5034, 0.9993], ["Ga", 0.1728, 0.8413, 0.9998], ["Ga", 0.9981, 0.9935, 0.0004], ["Ga", 0.1663, 0.3349, 0.0081], ["Ga", 0.3352, 0.6696, 0.9999], ["Ga", 0.334, 0.1715, 0.001], ["Ga", 0.5029, 0.4996, 0.9979], ["Ga", 0.6662, 0.8299, 0.997], ["Ga", 0.5051, 0.0043, 0.9997], ["Ga", 0.6752, 0.3296, 0.9996], ["Ga", 0.8322, 0.6602, 0.9995], ["Ga", 0.8443, 0.1648, 0.9988], ["N", 0.1694, 0.6708, 0.0138], ["N", 0.338, 0.006, 0.015], ["N", 0.1636, 0.1654, 0.0151], ["N", 0.337, 0.5012, 0.014], ["N", 0.5034, 0.8353, 0.0132], ["N", 0.5064, 0.3352, 0.0133], ["N", 0.6664, 0.6655, 0.0136], ["N", 0.832, 0.9944, 0.0137], ["N", 0.6764, 0.1648, 0.0141], ["N", 0.8362, 0.4985, 0.0149], ["N", 0.0008, 0.8289, 0.0142], ["N", 0.0014, 0.3374, 0.0153], ["Ga", 0.1666, 0.6674, 0.0572], ["Ga", 0.334, 0.0003, 0.0578], ["Ga", 0.166, 0.1646, 0.0588], ["Ga", 0.3363, 0.5023, 0.0582], ["Ga", 0.5016, 0.8345, 0.0569], ["Ga", 0.5019, 0.3344, 0.057], ["Ga", 0.667, 0.6672, 0.0568], ["Ga", 0.832, 0.9987, 0.057], ["Ga", 0.668, 0.1664, 0.0572], ["Ga", 0.8336, 0.5001, 0.0576], ["Ga", 0.9998, 0.8318, 0.0574], ["Ga", 0.9977, 0.3339, 0.0586], ["N", 0.0, 0.5, 0.072], ["N", 0.1667, 0.8333, 0.072], ["N", 0.0, 0.0, 0.072], ["N", 0.1667, 0.3333, 0.072], ["N", 0.3333, 0.6667, 0.072], ["N", 0.3333, 0.1667, 0.072], ["N", 0.5, 0.5, 0.072], ["N", 0.6667, 0.8333, 0.072], ["N", 0.5, 0.0, 0.072], ["N", 0.6667, 0.3333, 0.072], ["N", 0.8333, 0.6667, 0.072], ["N", 0.8333, 0.1667, 0.072], ["Ga", 0.0, 0.5, 0.1155], ["Ga", 0.1667, 0.8333, 0.1155], ["Ga", 0.0, 0.0, 0.1155], ["Ga", 0.1667, 0.3333, 0.1155], ["Ga", 0.3333, 0.6667, 0.1155], ["Ga", 0.3333, 0.1667, 0.1155], ["Ga", 0.5, 0.5, 0.1155], ["Ga", 0.6667, 0.8333, 0.1155], ["Ga", 0.5, 0.0, 0.1155], ["Ga", 0.6667, 0.3333, 0.1155], ["Ga", 0.8333, 0.6667, 0.1155], ["Ga", 0.8333, 0.1667, 0.1155], ["N", 0.1667, 0.6667, 0.1297], ["N", 0.3333, 1.0, 0.1297], ["N", 0.1667, 0.1667, 0.1297], ["N", 0.3333, 0.5, 0.1297], ["N", 0.5, 0.8333, 0.1297], ["N", 0.5, 0.3333, 0.1297], ["N", 0.6667, 0.6667, 0.1297], ["N", 0.8333, 1.0, 0.1297], ["N", 0.6667, 0.1667, 0.1297], ["N", 0.8333, 0.5, 0.1297], ["N", 0.0, 0.8333, 0.1297], ["N", 1.0, 0.3333, 0.1297], ["Ga", 0.1667, 0.6667, 0.1732], ["Ga", 0.3333, 1.0, 0.1732], ["Ga", 0.1667, 0.1667, 0.1732], ["Ga", 0.3333, 0.5, 0.1732], ["Ga", 0.5, 0.8333, 0.1732], ["Ga", 0.5, 0.3333, 0.1732], ["Ga", 0.6667, 0.6667, 0.1732], ["Ga", 0.8333, 1.0, 0.1732], ["Ga", 0.6667, 0.1667, 0.1732], ["Ga", 0.8333, 0.5, 0.1732], ["Ga", 0.0, 0.8333, 0.1732], ["Ga", 1.0, 0.3333, 0.1732], ["N", 0.0, 0.5, 0.1875], ["N", 0.1667, 0.8333, 0.1875], ["N", 0.0, 0.0, 0.1875], ["N", 0.1667, 0.3333, 0.1875], ["N", 0.3333, 0.6667, 0.1875], ["N", 0.3333, 0.1667, 0.1875], ["N", 0.5, 0.5, 0.1875], ["N", 0.6667, 0.8333, 0.1875], ["N", 0.5, 0.0, 0.1875], ["N", 0.6667, 0.3333, 0.1875], ["N", 0.8333, 0.6667, 0.1875], ["N", 0.8333, 0.1667, 0.1875], ["Ga", 0.0, 0.5, 0.231], ["Ga", 0.1667, 0.8333, 0.231], ["Ga", 0.0, 0.0, 0.231], ["Ga", 0.1667, 0.3333, 0.231], ["Ga", 0.3333, 0.6667, 0.231], ["Ga", 0.3333, 0.1667, 0.231], ["Ga", 0.5, 0.5, 0.231], ["Ga", 0.6667, 0.8333, 0.231], ["Ga", 0.5, 0.0, 0.231], ["Ga", 0.6667, 0.3333, 0.231], ["Ga", 0.8333, 0.6667, 0.231], ["Ga", 0.8333, 0.1667, 0.231], ["N", 0.1667, 0.6667, 0.2452], ["N", 0.3333, 1.0, 0.2452], ["N", 0.1667, 0.1667, 0.2452], ["N", 0.3333, 0.5, 0.2452], ["N", 0.5, 0.8333, 0.2452], ["N", 0.5, 0.3333, 0.2452], ["N", 0.6667, 0.6667, 0.2452], ["N", 0.8333, 1.0, 0.2452], ["N", 0.6667, 0.1667, 0.2452], ["N", 0.8333, 0.5, 0.2452], ["N", 0.0, 0.8333, 0.2452], ["N", 1.0, 0.3333, 0.2452], ["H", 0.3333, 1.0, 0.2679], ["H", 0.1667, 0.1667, 0.2679], ["H", 0.3333, 0.5, 0.2679], ["H", 0.5, 0.8333, 0.2679], ["H", 0.6667, 0.6667, 0.2679], ["H", 0.6667, 0.1667, 0.2679], ["H", 0.8333, 0.5, 0.2679], ["H", 0.0, 0.8333, 0.2679], ["H", 1.0, 0.3333, 0.2679], ["O", 0.3181, 0.54, 0.7543], ["O", 0.7402, 0.6432, 0.831], ["Y", 0.6037, 0.253, 0.7488], ["Y", 0.4244, 0.7795, 0.7564], ["O", 0.9881, 0.6424, 0.8249], ["Y", 0.5408, 0.6039, 0.8539], ["O", 0.9962, 0.976, 0.9602], ["Zr", 0.9056, 0.386, 0.8092], ["O", 0.0714, 0.455, 0.8401], ["O", 0.5532, 0.0435, 0.7721], ["O", 0.1839, 0.2314, 0.7773], ["Zr", 0.5112, 0.8527, 0.6841], ["O", 0.3376, 0.8164, 0.7124], ["O", 0.3343, 0.6739, 0.6658], ["O", 0.4984, 0.4806, 0.6639], ["O", 0.3341, 0.6666, 0.9594], ["O", 0.685, 0.3511, 0.6672], ["O", 0.2976, 0.1252, 0.667], ["O", 0.3459, 0.6541, 0.8425], ["Zr", 0.6236, 0.4299, 0.8121], ["O", 0.7633, 0.2062, 0.7275], ["O", 0.3888, 0.4684, 0.8895], ["O", 0.5855, 0.8099, 0.8785], ["O", 0.6704, 0.8455, 0.6632], ["O", 0.7892, 0.4229, 0.9004], ["Y", 0.1225, 0.1411, 0.8213], ["O", 0.9176, 0.9954, 0.9025], ["Y", 0.4043, 0.4036, 0.7659], ["Y", 0.6382, 0.2287, 0.8739], ["Zr", 0.1684, 0.9167, 0.8786], ["O", 0.8986, 0.9763, 0.8243], ["O", 0.4861, 0.2492, 0.7905], ["O", 0.777, 0.162, 0.8898], ["Y", 0.8381, 0.8105, 0.9326], ["O", 0.1634, 0.806, 0.6653], ["O", 0.8998, 0.7181, 0.7706], ["O", 0.0607, 0.5297, 0.7799], ["Zr", 0.3637, 0.057, 0.9384], ["Zr", 0.7224, 0.7313, 0.7576], ["O", 0.2126, 0.0877, 0.9044], ["O", 0.9933, 0.8484, 0.8563], ["O", 0.7558, 0.3682, 0.837], ["Zr", 0.2659, 0.9593, 0.6979], ["O", 0.5287, 0.0199, 0.847], ["Y", 0.8487, 0.8514, 0.6902], ["Y", 0.7922, 0.9984, 0.8685], ["O", 0.6217, 0.8127, 0.7782], ["O", 0.8113, 0.6665, 0.6662], ["Y", 0.6469, 0.452, 0.9328], ["Zr", 0.4144, 0.832, 0.8701], ["Y", 0.0687, 0.1519, 0.9316], ["Zr", 0.3567, 0.2646, 0.8775], ["Zr", 0.9407, 0.5774, 0.7488], ["O", 0.5468, 0.3781, 0.8574], ["Zr", 0.1134, 0.0447, 0.7499], ["Zr", 0.8416, 0.3325, 0.6908], ["Y", 0.0996, 0.3682, 0.7533], ["O", 0.7032, 0.3265, 0.9596], ["Zr", 0.6319, 0.4864, 0.6924], ["O", 0.2889, 0.1048, 0.8464], ["Y", 0.395, 0.0226, 0.8076], ["O", 0.0781, 0.7229, 0.7211], ["O", 0.9974, 0.5019, 0.6633], ["O", 0.6604, 0.8079, 0.9556], ["O", 0.2968, 0.8053, 0.7891], ["O", 0.0313, 0.4625, 0.7187], ["O", 0.4506, 0.4621, 0.8152], ["O", 0.2488, 0.8355, 0.8462], ["O", 0.8109, 0.6353, 0.9592], ["O", 0.8878, 0.9415, 0.7461], ["O", 0.6828, 0.6703, 0.7161], ["Y", 0.8694, 0.3162, 0.9314], ["O", 0.0125, 0.5056, 0.9586], ["O", 0.34, 0.9187, 0.9017], ["O", 0.08, 0.3598, 0.9103], ["O", 0.0425, 0.7346, 0.9011], ["O", 0.8328, 0.1903, 0.6644], ["O", 0.9826, 0.0298, 0.6606], ["O", 0.2932, 0.6512, 0.899], ["O", 0.6275, 0.5374, 0.7731], ["O", 0.204, 0.8686, 0.959], ["O", 0.7788, 0.4122, 0.7795], ["O", 0.7036, 0.6364, 0.8986], ["O", 0.4756, 0.9973, 0.6666], ["Y", 0.1672, 0.684, 0.9344], ["Zr", 0.1951, 0.4554, 0.8759], ["O", 0.4867, 0.2323, 0.9079], ["O", 0.119, 0.2124, 0.7237], ["O", 0.9161, 0.235, 0.787], ["O", 0.1164, 0.9677, 0.7934], ["Zr", 0.1522, 0.6375, 0.6904], ["Y", 0.4751, 0.6508, 0.9299], ["Y", 0.8588, 0.6032, 0.8715], ["O", 0.7861, 0.4634, 0.7199], ["O", 0.9174, 0.1871, 0.9607], ["O", 0.1786, 0.2705, 0.8612], ["O", 0.4934, 0.4969, 0.9567], ["Y", 0.7454, 0.0433, 0.7594], ["O", 0.0843, 0.9663, 0.7058], ["O", 0.1713, 0.3418, 0.6627], ["O", 0.5014, 0.0338, 0.9598], ["Zr", 0.1511, 0.1776, 0.6817], ["Zr", 0.9342, 0.8075, 0.8143], ["Zr", 0.1814, 0.6631, 0.8192], ["O", 0.308, 0.1772, 0.9608], ["O", 0.3004, 0.056, 0.7383], ["O", 0.6065, 0.8871, 0.7228], ["O", 0.5004, 0.3565, 0.7248]]}, "definitions": "The barrier for holes is the channel's valence edge less the insulator's, and that for electrons is the insulator's conduction edge less the channel's. By our own rule, the glass's valence edge passes over one filled level for every 20 anions, which in oxides usually puts it 0.2 to 0.7 eV under the highest, and with nitrogen can put it further. Its conduction edge passes over up to as many empty levels that are spread over fewer than ten atoms.", "run_times": ["r²SCAN and HSE06 on the channel's crystal (4 atoms): 11 s on 16 vCPUs (Intel Xeon).", "melt, quench and vibrations of the glass with PET-MAD, 6 runs (99 atoms): 1,968 to 2,516 s each on 4 vCPUs (AMD EPYC).", "r²SCAN relaxation of the glass in the DFT code, 6 runs (99 atoms): 97 to 996 s each on 16 vCPUs (AMD EPYC, Intel Xeon).", "levels of the glass in the DFT code, once with HSE06 and twice with dielectric-dependent PBE0, 6 runs (99 atoms): 216 to 471 s each on 16 vCPUs (AMD EPYC, Intel Xeon).", "melt and quench of the insulator on the channel with PET-MAD, 10 runs (276 atoms): 703 to 1,451 s each on 16 vCPUs (AMD EPYC, Intel Xeon).", "r²SCAN relaxation of the stack in the DFT code, 10 runs (366 atoms): 342 to 934 s each on 16 vCPUs (AMD EPYC, Intel Xeon)."]}